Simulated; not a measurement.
{"formula": "Ti4Ta3", "space_group": "P2_1/m", "property": "altermagnetism and spin splitting", "method": {"name": "r²SCAN", "program": "dft", "known_error": "Its classing of a given order agreed with a second analysis for all 137 antiferromagnets in our tests, so it is as sure as the calculated order and structure."}, "notes": ["The values leave out spin–orbit coupling.", "The remaining notes are on the crystal's structure and ground state.", "r²SCAN can give a metal moments that are too large, or that the real one lacks, and can choose the wrong order."], "structure": {"cell": {"a": 7.324, "b": 4.485, "c": 8.156, "beta": 112.67}, "sites": [["Ti", "2e", 0.0903, 0.25, 0.1005], ["Ti", "2e", 0.2432, 0.25, 0.8189], ["Ti", "2e", 0.6615, 0.25, 0.9593], ["Ti", "2e", 0.9456, 0.25, 0.3831], ["Ta", "2e", 0.3639, 0.25, 0.5317], ["Ta", "2e", 0.517, 0.25, 0.2488], ["Ta", "2e", 0.8054, 0.25, 0.6751]], "relaxed_in": "r²SCAN", "starting_structure": "a calculated one from the Open Quantum Materials Database"}, "values": {"is_altermagnet": false, "largest_spin_moment_within_a_sphere_μB": 0.67}, "ground_state": {"method": "r²SCAN", "program": "dft", "energy_above_hull_meV_per_atom": 79, "magnetic_order": "antiferromagnetic"}, "notes_on_the_results": {"notes": ["In the calculated order, spins are parallel out to 2.80 Å, and opposed in all of the Ti2–Ti3 pairs at 2.83 Å and in all of the Ti1–Ti3 pairs at 2.90 Å. That leaves out the Ti atoms with smaller moments. An element's sites are numbered as they come in the structure. The real crystal's pattern can be another.", "It isn't an altermagnet, since a translation takes one spin's atoms to the other's, which makes the two spins' bands the same at every k-point. None of the orders that were searched is one."]}}